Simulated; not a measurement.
{"formula": "RuAl", "space_group": "Pm-3m", "property": "lattice thermal conductivity", "of": {"temperature_K": 300}, "method": {"name": "the phonons' Boltzmann equation with three-phonon, four-phonon and isotope scattering but none by electrons, and wave-like tunnelling between branches, on forces from r²SCAN", "program": "The DFT code, phono3py 4.13 and FourPhonon 1.3, with our own scripts for the force constants", "known_error": "In our test on six metals, against the lattice's part in published calculations that have the electrons' scattering, three came within 15% and three were about 2 to 4 times too high, and four carbides and nitrides that we checked for their high values were 4 to 9 times too high."}, "notes": ["The conductivity is a mean over directions, for the perfect lattice as it is at 0 K, whether or not that survives to this temperature.", "The force constants were fitted to the forces in 72 randomly displaced supercells, without the long-range forces of Born charges, which need a gap.", "In r²SCAN the crystal has no gap, or one of under 0.1 eV. Heat that electrons carry, which is most of a good metal's, is left out, and so is their scattering of phonons. In our test, InAs, InSb and black phosphorus, whose calculated gaps are under 0.1 eV, came within 13% of their measured conductivities. Cu, TiC and θ-TaN came within 15% of the lattice's part in published calculations that have that scattering, but W was 4 times as high. Al was about 2 to 3.5 times as high as published even without it.", "The strongest bonds set the cubic forces' share, which says little of a loosely held atom.", "The carriers' medians are weighted by the heat that each mode carries, and that of the free path needn't be the product of the other two. These medians follow whichever modes still carry the heat, so more scattering can raise them.", "Branches are counted from the lowest at each wavevector.", "The phonons' mesh has 9,261 wavevectors, and a listed mode's share of the heat is that of all its equivalent wavevectors together. The modes nearest Γ also stand for the longer waves that the mesh misses, so their shares, and those of the lowest frequencies, depend on the mesh.", "The grains' walls are taken to scatter every phonon.", "The heat capacity and the diffusivity too are the vibrations' alone.", "The supercells' electrons are smeared by 0.2 eV, which weakens any anomaly that comes from the Fermi surface.", "Wavevectors q are in the reciprocal axes of the conventional cell."], "caution": "Some of these results are doubtful; see the notes after them.", "structure": {"cell": {"a": 2.982}, "sites": [["Ru", "1a", 0, 0, 0], ["Al", "1b", 0.5, 0.5, 0.5]], "relaxed_in": "r²SCAN", "starting_structure": "a measured one from the Crystallography Open Database"}, "values": {"conductivity_W_per_m_K": 44, "isotopically_pure_conductivity_W_per_m_K": 48, "conductivity_in_100_nm_grains_W_per_m_K": 18, "lattice_thermal_diffusivity_mm2_per_s": 16, "isochoric_heat_capacity_MJ_per_m3_K": 2.77, "heat_carriers": {"median_free_path_nm": 220, "median_speed_km_per_s": 3.4, "median_lifetime_ps": 59, "percent_of_heat_capacity_that_carries_half_the_heat": 1.9}, "frequency_below_which_heat_is_carried_cm-1": {"50%": 91, "90%": 139}, "percent_of_heat_by_frequency_cm-1": {"0 to 40": 8, "40 to 60": 5, "60 to 80": 17, "80 to 100": 31, "100 to 120": 18, "120 to 140": 10, "140 to 160": 5, "over 160": 5}, "percent_of_heat_by_branch": {"1": 42, "2": 27, "3": 29, "4": 1, "5": 1, "6": 0}, "modes_that_carry_the_most_heat": [{"branch": 3, "at": "q = (1/21, 0, 0)", "equivalent_wavevectors": 6, "frequency_cm-1": 35, "speed_km_per_s": 6.5, "lifetime_ps": 260, "percent_of_heat": 4.7}, {"branch": 3, "at": "q = (2/21, 1/21, 0)", "equivalent_wavevectors": 24, "frequency_cm-1": 79, "speed_km_per_s": 6.2, "lifetime_ps": 88, "percent_of_heat": 3.8}, {"branch": 3, "at": "q = (2/21, 1/21, 1/21)", "equivalent_wavevectors": 24, "frequency_cm-1": 87, "speed_km_per_s": 6.2, "lifetime_ps": 64, "percent_of_heat": 2.5}, {"branch": 3, "at": "q = (2/21, 0, 0)", "equivalent_wavevectors": 6, "frequency_cm-1": 69, "speed_km_per_s": 6.1, "lifetime_ps": 210, "percent_of_heat": 2.3}, {"branch": 1, "at": "q = (4/21, 2/21, 1/21)", "equivalent_wavevectors": 48, "frequency_cm-1": 82, "speed_km_per_s": 2.9, "lifetime_ps": 120, "percent_of_heat": 2.1}, {"branch": 2, "at": "q = (4/21, 2/21, 1/21)", "equivalent_wavevectors": 48, "frequency_cm-1": 94, "speed_km_per_s": 3.5, "lifetime_ps": 72, "percent_of_heat": 1.7}, {"branch": 2, "at": "q = (1/7, 2/21, 1/21)", "equivalent_wavevectors": 48, "frequency_cm-1": 77, "speed_km_per_s": 3.6, "lifetime_ps": 59, "percent_of_heat": 1.7}, {"branch": 3, "at": "q = (1/21, 1/21, 0)", "equivalent_wavevectors": 12, "frequency_cm-1": 52, "speed_km_per_s": 6.7, "lifetime_ps": 50, "percent_of_heat": 1.7}], "heat_capacity_weighted_anharmonic_linewidth_percent_of_frequency": 1.1, "cubic_forces_at_classical_thermal_displacements_percent_of_harmonic": 14, "four_phonon_percent_of_heat_carrying_phonons_scattering": 10, "tunnelling_percent_of_conductivity": 0}, "measured": ["Measured: thermal conductivity 89 W/(m K) (B2, 298 K, static method in vacuum)."], "ground_state": {"method": "r²SCAN", "program": "dft", "energy_above_hull_meV_per_atom": 0, "magnetic_order": "none"}, "notes_on_the_results": {"notes": ["Its phonons live so long that scattering by electrons, which is left out, may well dominate. So the conductivity may be several times too high, and fall too fast with temperature.", "The conductivity would be 12% higher without four-phonon scattering, and 1% lower in the relaxation-time approximation.", "Our own correction for the longest sound waves, which phono3py's mesh samples poorly, gives 5% of the conductivity.", "A separate calculation of its harmonic spectrum, by frozen waves, found no imaginary mode at its own wavevectors."]}, "run_times": {"this_property": ["Drawing of randomly displaced supercells: 1 s on 4 vCPUs (AMD EPYC).", "r²SCAN single point, 74 runs: from 8 s (18 atoms, 80 k-points) to 73 s (30 atoms, 120 k-points) on 16 vCPUs, summing to 30 min.", "r²SCAN single point, 2 runs (16 atoms, 72 k-points): 24 to 29 s each on 4 vCPUs (Intel Xeon).", "phono3py and FourPhonon, phonon Boltzmann transport with three-phonon scattering and randomly sampled four-phonon processes, after a fit of force constants to given forces (2 atoms, 9,261 three-phonon q-points): 3.4 min on 16 vCPUs (AMD EPYC).", "Together these used 8.9 vCPU-hours."]}}